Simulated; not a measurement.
{"formula": "KZnP", "space_group": "P6_3/mmc", "property": "lattice thermal conductivity", "of": {"temperature_K": 300}, "method": {"name": "the phonons' Boltzmann equation with three-phonon, four-phonon and isotope scattering, and wave-like tunnelling between branches, on forces from r²SCAN", "program": "The DFT code, phono3py 4.13 and FourPhonon 1.3, with our own scripts for the force constants", "known_error": "In our test of r²SCAN near 300 K on 44 crystals that are bonded in three dimensions, it lay typically 13% above single crystals' measured values and 50% above polycrystals', and one in ten was off by a factor of 2."}, "notes": ["The conductivity is a mean over directions, for the perfect lattice as it is at 0 K, whether or not that survives to this temperature.", "The force constants were fitted to the forces in 92 randomly displaced supercells, with Born charges found by perturbation theory with r²SCAN.", "The strongest bonds set the cubic forces' share, which says little of a loosely held atom.", "The carriers' medians are weighted by the heat that each mode carries, and that of the free path needn't be the product of the other two. These medians follow whichever modes still carry the heat, so more scattering can raise them.", "The carriers' speed along a direction is only its part that way, and the figures that name no direction are of the mean.", "Branches are counted from the lowest at each wavevector.", "The phonons' mesh has 2,023 wavevectors, and a listed mode's share of the heat is that of all its equivalent wavevectors together. The modes nearest Γ also stand for the longer waves that the mesh misses, so their shares, and those of the lowest frequencies, depend on the mesh. The four-phonon rates are sampled at random, so the lifetime and share of a mode that is scattered mostly that way can be far off.", "Tunnelling between branches is in the conductivity, and is left out of the shares of the heat and of the medians.", "The grains' walls are taken to scatter every phonon. The values by axis within one grain have the bulk crystal's tunnelling.", "Wavevectors q are in the reciprocal axes of the conventional cell.", "The remaining notes are on the crystal's structure and ground state.", "The gap in r²SCAN is typically 20 to 30% too narrow, by our tests."], "caution": "Some of these results are doubtful; see the notes after them.", "values": {"conductivity_W_per_m_K": 6.4, "conductivity_by_axis_W_per_m_K": {"a": 8.3, "b": 8.3, "c": 2.6}, "isotopically_pure_conductivity_W_per_m_K": 6.7, "conductivity_in_100_nm_grains_W_per_m_K": 4.7, "conductivity_by_axis_within_one_100_nm_grain_W_per_m_K": {"a": 6.0, "b": 6.0, "c": 2.1}, "frequency_below_which_heat_is_carried_in_100_nm_grains_cm-1": {"50%": 88, "90%": 164}, "percent_of_heat_by_the_lowest_three_branches_in_100_nm_grains": 44, "lattice_thermal_diffusivity_mm2_per_s": 4.0, "isochoric_heat_capacity_MJ_per_m3_K": 1.6, "heat_carriers": {"median_free_path_nm": 21, "median_speed_km_per_s": 2.5, "median_lifetime_ps": 8.7, "percent_of_heat_capacity_that_carries_half_the_heat": 3.7}, "heat_carriers_along_the_best_direction": {"median_speed_km_per_s": 2.0, "median_lifetime_ps": 8.7, "percent_of_heat_capacity_that_carries_half_the_heat": 2.3}, "heat_carriers_along_the_worst_direction": {"median_speed_km_per_s": 1.2, "median_lifetime_ps": 8.6, "percent_of_heat_capacity_that_carries_half_the_heat": 1.9}, "frequency_below_which_heat_is_carried_cm-1": {"50%": 81, "90%": 153}, "percent_of_heat_by_frequency_cm-1": {"0 to 40": 18, "40 to 60": 10, "60 to 80": 21, "80 to 100": 22, "100 to 120": 12, "120 to 140": 6, "140 to 160": 3, "160 to 180": 4, "over 180": 5}, "percent_of_heat_by_branch": {"1": 10, "2": 19, "3": 22, "4": 8, "5": 11, "6": 6, "7 to 18": 23}, "modes_that_carry_the_most_heat": [{"branch": 3, "at": "q = (1/17, 0, 0)", "equivalent_wavevectors": 6, "frequency_cm-1": 35, "speed_km_per_s": 6.2, "lifetime_ps": 47, "percent_of_heat": 4.5}, {"branch": 3, "at": "q = (1/17, 0, 1/7)", "equivalent_wavevectors": 12, "frequency_cm-1": 38, "speed_km_per_s": 5.8, "lifetime_ps": 19, "percent_of_heat": 2.7}, {"branch": 2, "at": "q = (1/17, 0, 0)", "equivalent_wavevectors": 6, "frequency_cm-1": 21, "speed_km_per_s": 3.6, "lifetime_ps": 80, "percent_of_heat": 2.6}, {"branch": 3, "at": "q = (2/17, 0, 1/7)", "equivalent_wavevectors": 12, "frequency_cm-1": 70, "speed_km_per_s": 5.5, "lifetime_ps": 19, "percent_of_heat": 1.9}, {"branch": 5, "at": "q = (2/17, 1/17, 1/7)", "equivalent_wavevectors": 24, "frequency_cm-1": 87, "speed_km_per_s": 4.6, "lifetime_ps": 13, "percent_of_heat": 1.7}, {"branch": 3, "at": "q = (1/17, 1/17, 1/7)", "equivalent_wavevectors": 12, "frequency_cm-1": 60, "speed_km_per_s": 5.3, "lifetime_ps": 17, "percent_of_heat": 1.6}, {"branch": 5, "at": "q = (2/17, 1/17, 2/7)", "equivalent_wavevectors": 24, "frequency_cm-1": 89, "speed_km_per_s": 4.4, "lifetime_ps": 11, "percent_of_heat": 1.3}, {"branch": 2, "at": "q = (1/17, 0, 1/7)", "equivalent_wavevectors": 12, "frequency_cm-1": 24, "speed_km_per_s": 3.4, "lifetime_ps": 27, "percent_of_heat": 1.3}], "heat_capacity_weighted_anharmonic_linewidth_percent_of_frequency": 0.96, "cubic_forces_at_classical_thermal_displacements_percent_of_harmonic": 20, "four_phonon_percent_of_heat_carrying_phonons_scattering": 22, "tunnelling_percent_of_conductivity": 1}, "structure": {"cell": {"a": 4.061, "c": 10.148}, "sites": [["K", "2a", 0, 0, 0], ["Zn", "2c", "1/3", "2/3", 0.25], ["P", "2d", "1/3", "2/3", 0.75]], "relaxed_in": "r²SCAN", "starting_structure": "a measured one from the Crystallography Open Database"}, "ground_state": {"method": "r²SCAN", "program": "dft", "energy_above_hull_meV_per_atom": 0, "magnetic_order": "none"}, "notes_on_the_results": {"notes": ["The conductivity would be 48% higher without four-phonon scattering, and 6% lower in the relaxation-time approximation. The rise without four-phonon scattering is more than those collisions' share suggests, partly since it rests on modes with little other scattering, which are sampled coarsely.", "Our own correction for the longest sound waves, which phono3py's mesh samples poorly, gives 6% of the conductivity.", "By the fitted force constants, the lowest optical mode at Γ is 60 cm⁻¹, moving the atoms mostly perpendicular to c, with 70% of its kinetic energy on Zn and 30% on P; and the lowest mode of the waves that double the cell, at A, is 38 cm⁻¹, moving the atoms mostly perpendicular to c, with 53% of its kinetic energy on Zn, 24% on P and 22% on K. Under 40 cm⁻¹ the fit can be off by tens of cm⁻¹, and can hide a weak instability.", "A separate calculation of its harmonic spectrum, by frozen waves, found no imaginary mode at its own wavevectors."]}, "run_times": {"this_property": ["Drawing of randomly displaced supercells: 1 s on 4 vCPUs (AMD EPYC).", "r²SCAN single point, 90 runs: from 11 s (18 atoms, 16 k-points) to 31 s (30 atoms, 12 k-points) on 4 vCPUs (AMD EPYC), summing to 28 min.", "r²SCAN single point, 6 runs: from 10 s (18 atoms, 48 k-points) to 25 s (30 atoms, 36 k-points) on 16 vCPUs (AMD EPYC), summing to 87 s.", "r²SCAN DFPT permittivity and Born charges with their ground state (6 atoms, 192 k-points, 1,350-point k-mesh for the density and further k-points of its own for the field's response): 2.3 min on 4 vCPUs (AMD EPYC).", "phono3py and FourPhonon, phonon Boltzmann transport with three-phonon scattering and randomly sampled four-phonon processes, after a fit of force constants to given forces (6 atoms, 2,023 three-phonon q-points): 3.0 min on 16 vCPUs (AMD EPYC).", "Together these used 3.2 vCPU-hours."]}}